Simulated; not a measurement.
{"formula": "GdCo9Si4", "space_group": "I4/mcm", "property": "relaxed structure and formation energy", "method": {"name": "r²SCAN", "program": "dft", "known_error": "On magnetic metals in our tests, it missed measured formation enthalpies by 0.08 eV per atom and volumes by 2% on average. Its competing phases and elements may have used any of our builds. Put on one zero, their energies agreed within 0.13 meV per atom in nine of ten, but about one magnetic run in fifty ended in another state."}, "notes": ["A learned potential took the relaxation's first steps, and DFT finished it. No distortion of lower symmetry was looked for, except any that an order of spins or orbitals brings, so the crystal may be unstable against one.", "The hull is built from a list of measured and predicted phases of these elements, in the same method. Most of those were relaxed by a learned potential and then loosely by DFT, which in a few left the potential's cell as it was.", "In our tests the cohesive energies of 22 transition metals missed by 0.4 eV per atom on average, and a compound carries its elements' errors in proportion.", "The states at the Fermi level are averaged over about 0.1 eV.", "A label such as Co1 counts that element's sites, in the structure's order.", "Our list of phases has no other structure of this formula, so none was compared.", "r²SCAN puts the magnetic metals Cr, Fe and Co too low in energy beside many of their compounds, so one that has been made can seem unstable, most of all where that element is among its competing phases. In our tests, the formation energies of CoSb, Co₂P, Zr₂Co, HfCo₂, FeGe, FeSi and Cr₃Si lay about 0.1 to 0.2 eV per atom above measured ones, but those of Pt's alloys with Cr or Fe (CrPt₃, FePt, FePt₃ and Fe₃Pt) lay about as far below.", "r²SCAN can give a metal moments that are too large, or that the real one lacks, and can choose the wrong order."], "caution": "Some of these results are doubtful; see the notes after them.", "values": {"formation_energy_eV_per_atom": -0.392, "energy_above_hull_meV_per_atom": 5, "cohesive_energy_eV_per_atom": 5.05, "band_gap_eV": 0.0, "states_at_fermi_level_per_eV_per_atom": 0.36, "unenhanced_sommerfeld_coefficient_mJ_per_K2_per_mol_of_atoms": 0.84, "density_g_per_cm3": 7.85, "volume_Å3_per_atom": 12.09, "magnetic_order": "ferromagnetic", "kind_of_order_is_decided_in_this_method": false, "net_moment_μB_per_formula_unit": 17.11, "dimensions_of_bonding": 3, "is_polar": false, "nearest_neighbours_Å": {"Co–Co": 2.25, "Co–Si": 2.29, "Gd–Co": 3.11}, "neighbours": {"Gd": "16 Co (8 at 3.11 and 8 at 3.30 Å) and 8 Si at 3.20 Å", "Co1": "4 Si at 2.32 Å and 8 Co (4 at 2.38 and 4 at 2.51 Å) [icosahedron]", "Co2": "6 Co at 2.25 to 2.55 Å, 4 Si (2 at 2.49 and 2 at 2.53 Å) and 2 Gd at 3.30 Å [1 more Co at 3.18 Å]", "Co3": "4 Si (1 at 2.29, 1 at 2.30 and 2 at 2.38 Å), 7 Co at 2.51 to 3.07 Å and 2 Gd at 3.11 Å", "Si": "9 Co at 2.29 to 2.53 Å, 1 Si at 2.88 Å and 2 Gd at 3.20 Å"}, "lowest_mixture_of_other_formulas": [{"formula": "Co3Si", "space_group": "Fm-3m", "share_of_atoms": 0.571, "formation_energy_eV_per_atom": -0.24, "structure_is_by_analogy": true}, {"formula": "GdCo2Si2", "space_group": "I4/mmm", "share_of_atoms": 0.357, "formation_energy_eV_per_atom": -0.726, "structure_is_from": "the Materials Project"}, {"formula": "Co", "share_of_atoms": 0.071}], "energy_above_that_mixture_meV_per_atom": 5}, "measured": ["The measured magnetic order is ferrimagnetic, by magnetisation and heat capacity, at low temperature (El-Hagary et al., Journal of Physics: Condensed Matter, 2006).", "The measured Curie temperature is about 47 K, by magnetisation and heat capacity (El-Hagary et al., Journal of Physics: Condensed Matter, 2006).", "A real order can be non-collinear, or repeat over a longer distance than any of the few arrangements that are calculated.", "Measured: band gap 0 eV (metallic, no gap).", "Measured: saturation moment per atom 0.3581 μB (polycrystal, 3 K, SQUID magnetometry)."], "structure": {"cell": {"a": 7.657, "c": 11.545}, "sites": [["Gd", "4a", 0, 0, 0.25], ["Co", "4d", 0, 0.5, 0], ["Co", "16k", 0.0682, 0.1961, 0], ["Co", "16l", 0.1291, 0.6291, 0.3196], ["Si", "16l", 0.1674, 0.6674, 0.1248]], "relaxed_in": "r²SCAN", "before_relaxation": {"source": "a calculated one from the Materials Project", "space_group": "I4/mcm", "cell": {"a": 7.71, "c": 11.448}, "sites": [["Gd", "4a", 0, 0, 0.25], ["Co", "4d", 0, 0.5, 0], ["Co", "16k", 0.07, 0.1995, 0], ["Co", "16l", 0.129, 0.629, 0.3194], ["Si", "16l", 0.1694, 0.6694, 0.1219]]}}, "notes_on_the_results": {"notes": ["The formation energy is relative to ferromagnetic hcp Gd, ferromagnetic fcc Co (lower in r²SCAN than its usual form) and diamond Si.", "The relaxed crystal is itself among the listed phases, one from the Materials Project, and the Materials Project or the COD lists a sample in its space group.", "The magnetic order is undecided, since the lowest states are too close to rank with confidence."]}, "run_times": {"relaxation_and_ground_state": ["The learned potential PET-OMat, first guess at the structure, which DFT may not use (28 atoms): 13 s on 4 vCPUs (Intel Xeon).", "r²SCAN single point (28 atoms, 3×3×3 k-mesh, spin-polarised): 38 s on 4 vCPUs (Intel Xeon).", "r²SCAN single point, 82 runs (spin-polarised): from 10 s to 6.2 min (both of those: 28 atoms, 5×5×5 k-mesh, light settings) on 16 vCPUs, summing to 1.9 h.", "r²SCAN relaxation, 3 runs (28 atoms, 5×5×5 k-mesh, spin-polarised): from 27 s (5 steps) to 4.0 min (8 steps) on 16 vCPUs (AMD EPYC), summing to 5.1 min.", "r²SCAN single point, 2 runs (28 atoms, 5×5×5 k-mesh, spin-polarised, light settings): 15 to 16 min each on 16 vCPUs.", "r²SCAN single point (28 atoms, 5×5×5 k-mesh, spin-polarised, light settings): 11 min on 32 vCPUs (Intel Xeon).", "r²SCAN single point with band energies, 3 runs (28 atoms, 7×7×7 k-mesh, spin-polarised): from 40 s (bands at 6 k-points) to 78 s (bands at 33 k-points) on 16 vCPUs (AMD EPYC), summing to 3.0 min.", "Together these used 46 vCPU-hours."]}}